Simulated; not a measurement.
{"material": "amorphous Ge₃₃Se₃₆Te₃₁", "family": "selector and phase-change alloys", "design": {"base": "Ge", "second": "Te", "second_percent": 31, "third": "Se", "third_percent": 36, "fourth": null, "fourth_percent": 0}, "nominal_atomic_percent": {"Ge": 33.0, "Se": 36.0, "Te": 31.0}, "method": "One cell of this glass, which learned potentials quenched from the melt and DFT then relaxed. One cell's values scatter about the glass's. The melts were cooled under a load, which was chosen to bring six trial glasses near their measured densities. So fast a quench leaves more disorder than a real glass has, and the composition may really crystallise or unmix. VASP then calculated the cells in r²SCAN+rVV10 at one k-point, without spin. A cell counts as relaxed if no force is over 0.15 eV/Å. A learned potential proposes how the ions follow a strain or a field, and directions in which it slides are pinned. That can leave one cell's modulus a fifth too high. The moduli are Voigt's averages, an upper bound. Neighbours are counted within 0.4 Å of the sum of their covalent radii but not across four-membered rings, and their means are over the atoms. The mean bond length averages each kind of bond's median. The formation energy is from the elements' crystals and molecules, whose runs had their own cutoff and k-meshes, with no correction. The electrons' responses are plain r²SCAN's. The spectrum is of independent electrons on a finer mesh, with the empty bands raised by HSE06's shift. Tauc's line is fitted where α is 100,000 to 400,000 per cm. The index is at 1550 nm, from that spectrum alone. The index leaves out the defects' absorption, below the Tauc gap or under 0.25 eV in r²SCAN. A nearly gapless cell's index can be a fifth from the others'.", "check_against_measurements": {"summary": "Against measurements on chalcogenide films and glasses, this method's mean error, and its root-mean-square error in a change, were: density 3% low and 4% (32 cases, and 1 with no value); Young's modulus 14% low and 20% (32 cases); index 7% high and 11% (18 cases); dielectric constant κ 4% high and 24% (8 cases, and 2 with no value); Tauc gap 22% low and 29% (27 cases). Over amorphous materials of all sorts, they were 1% high and 2% for 50 bond lengths, and 1% high and 13% for 53 coordination numbers. Between like materials the Tauc gap did no better than predicting no change. There were too few cases to judge dielectric constant κ. No formation energy or thermal conductivity was compared.", "properties": {"density": {"bar": "met", "least_change_taken_as_resolved": "10%"}, "Young's modulus": {"bar": "missed, with an error in a change of 20%, against a bar of 13% and 44% for predicting no change", "least_change_taken_as_resolved": "22%"}, "refractive index": {"bar": "missed, with an error in a change of 11%, against a bar of 3.5% and 22% for predicting no change", "least_change_taken_as_resolved": "13%"}, "mean bond length": {"bar": "missed, with an error in a change of 2.7% among films, against a bar of 2% and 22% for predicting no change", "least_change_taken_as_resolved": "4%"}, "mean coordination number": {"bar": "missed, with an error in a change of 13% (15% among films), against a bar of 10% and 69% for predicting no change", "least_change_taken_as_resolved": "17%"}}, "failed": {"Tauc gap, between like materials": "an error in a change of 29%, against a bar of 9% and 24% for predicting no change"}}, "atoms_in_the_cell": {"Ge": 33, "Se": 36, "Te": 31}, "density_g_per_cm3": 4.774, "youngs_modulus_gpa": 20.278, "mean_coordination": 2.64, "mean_bond_length_angstrom": 2.518, "formation_energy_ev_per_atom": -0.077, "static_dielectric_constant": 13.978, "refractive_index": 3.225, "tauc_gap_ev": 0.83, "bulk_modulus_gpa": 15.46, "shear_modulus_gpa": 7.912, "electronic_dielectric_constant": 9.518, "hse06_gap_between_levels_at_gamma_ev": 1.052, "failures": [], "structure_from_the_learned_potential": {"cubic_cell_side_angstrom": 14.722, "positions_angstrom": {"Ge": [[4.88, 3.768, 6.111], [5.656, 9.607, 6.432], [6.923, 11.711, 12.634], [9.675, 8.105, 10.595], [9.621, 11.853, 9.657], [7.536, 4.181, 3.592], [12.148, 9.171, 6.034], [0.387, 11.786, 3.451], [3.314, 11.744, 10.835], [7.182, 6.097, 6.218], [1.746, 3.253, 4.115], [11.79, 12.727, 4.601], [3.781, 14.485, 3.124], [5.957, 12.18, 9.201], [0.427, 1.469, 11.727], [13.439, 12.642, 6.577], [8.733, 2.956, 7.826], [9.419, 3.59, 0.685], [5.94, 1.558, 5.588], [12.807, 3.498, 11.222], [4.402, 12.921, 14.52], [2.888, 3.723, 12.851], [7.386, 10.487, 1.338], [11.537, 0.361, 8.463], [13.354, 8.107, 4.104], [0.998, 6.426, 10.55], [8.83, 4.524, 11.668], [1.157, 5.197, 13.996], [10.148, 10.393, 13.441], [10.605, 9.663, 2.358], [1.014, 5.342, 3.004], [12.872, 7.744, 8.834], [11.519, 0.962, 2.229]], "Se": [[8.993, 5.968, 9.718], [11.059, 2.221, 7.177], [14.344, 6.063, 4.822], [14.423, 4.753, 1.11], [6.717, 11.698, 7.03], [5.568, 5.45, 4.421], [10.354, 13.111, 7.735], [14.52, 6.022, 8.552], [7.779, 13.252, 10.308], [2.667, 1.375, 12.492], [7.812, 5.168, 1.458], [10.378, 14.574, 4.051], [5.37, 10.423, 10.752], [6.816, 11.665, 3.388], [7.112, 1.853, 3.471], [8.967, 9.689, 8.912], [0.902, 12.615, 5.587], [5.902, 13.89, 12.906], [2.549, 3.895, 6.299], [7.331, 0.884, 7.323], [11.977, 7.881, 11.053], [14.255, 5.882, 12.378], [2.496, 12.304, 12.936], [14.699, 2.659, 9.785], [4.012, 13.503, 9.372], [7.686, 8.366, 6.028], [1.584, 10.666, 9.628], [8.351, 8.507, 2.017], [13.823, 14.511, 8.032], [11.285, 7.219, 7.102], [11.525, 7.409, 2.841], [10.935, 3.29, 2.5], [9.022, 11.901, 0.259], [12.868, 11.976, 2.614], [14.109, 14.024, 11.427], [13.76, 2.475, 13.322]], "Te": [[3.198, 5.076, 10.614], [14.408, 1.875, 4.835], [2.211, 12.807, 1.859], [8.509, 8.461, 12.876], [3.212, 6.506, 2.179], [14.12, 0.846, 2.314], [10.172, 10.652, 5.156], [10.687, 4.813, 13.475], [3.981, 14.543, 5.677], [0.763, 9.213, 3.02], [6.422, 5.385, 12.153], [8.214, 1.436, 14.667], [2.332, 8.515, 5.721], [14.44, 10.971, 13.949], [4.228, 10.044, 4.318], [5.16, 3.916, 14.151], [5.249, 10.3, 14.613], [5.956, 4.906, 8.188], [6.229, 13.854, 2.219], [0.87, 8.924, 11.363], [2.413, 7.425, 14.443], [12.241, 9.275, 14.509], [13.818, 13.672, 13.989], [11.26, 11.894, 11.632], [13.317, 10.32, 8.052], [4.055, 8.408, 7.992], [10.723, 0.235, 14.552], [9.33, 4.921, 5.322], [11.253, 0.935, 11.047], [3.331, 2.233, 2.313], [8.704, 2.09, 10.637]]}}, "structure_relaxed_by_dft": {"cubic_cell_side_angstrom": 14.734, "positions_angstrom": {"Ge": [[4.91, 3.729, 6.063], [5.629, 9.516, 6.537], [6.944, 11.802, 12.655], [9.659, 8.135, 10.68], [9.649, 11.867, 9.705], [7.599, 4.202, 3.524], [12.126, 9.132, 6.091], [0.39, 11.776, 3.573], [3.295, 11.79, 10.739], [7.277, 6.046, 6.256], [1.739, 3.278, 4.123], [11.767, 12.848, 4.657], [3.689, 14.45, 3.116], [5.996, 12.176, 9.233], [0.43, 1.513, 11.709], [13.407, 12.604, 6.658], [8.859, 2.928, 7.708], [9.475, 3.548, 0.588], [5.975, 1.547, 5.495], [12.88, 3.612, 11.14], [4.309, 13.102, 14.46], [2.911, 3.745, 12.78], [7.278, 10.56, 1.346], [11.617, 0.316, 8.534], [13.317, 8.129, 4.118], [1.021, 6.475, 10.49], [8.823, 4.539, 11.597], [1.236, 5.209, 13.979], [10.18, 10.434, 13.527], [10.396, 9.736, 2.461], [1.017, 5.358, 2.997], [12.841, 7.737, 8.906], [11.425, 0.906, 2.298]], "Se": [[8.895, 6.065, 9.714], [11.174, 2.127, 7.157], [14.233, 6.014, 4.759], [14.546, 4.633, 1.074], [6.754, 11.603, 7.092], [5.676, 5.478, 4.448], [10.329, 13.153, 7.783], [14.459, 5.968, 8.585], [7.806, 13.279, 10.335], [2.675, 1.385, 12.474], [7.927, 5.191, 1.397], [10.082, 14.424, 3.847], [5.34, 10.461, 10.79], [6.789, 11.764, 3.382], [7.078, 1.884, 3.359], [8.964, 9.705, 8.981], [0.912, 12.608, 5.703], [5.91, 13.997, 12.882], [2.59, 3.942, 6.294], [7.451, 0.863, 7.167], [11.917, 7.709, 11.156], [14.362, 6.007, 12.384], [2.456, 12.422, 12.801], [0.055, 2.693, 9.748], [4.087, 13.552, 9.316], [7.706, 8.333, 6.114], [1.592, 10.757, 9.46], [8.163, 8.539, 2.056], [13.886, 14.451, 8.154], [11.281, 7.143, 7.158], [11.453, 7.513, 2.838], [11.006, 3.277, 2.414], [8.964, 11.957, 0.272], [12.865, 11.804, 2.768], [13.981, 14.127, 11.501], [13.8, 2.609, 13.271]], "Te": [[3.223, 5.116, 10.545], [14.486, 1.9, 5.032], [2.126, 12.744, 1.841], [8.528, 8.479, 12.985], [3.273, 6.444, 2.191], [13.997, 0.618, 2.671], [10.188, 10.699, 5.212], [10.721, 4.812, 13.38], [4.081, 14.468, 5.665], [0.757, 9.216, 3.09], [6.465, 5.437, 12.221], [8.349, 1.34, 14.592], [2.266, 8.355, 5.782], [14.456, 11.058, 13.728], [4.12, 10.005, 4.479], [5.183, 3.891, 14.112], [5.154, 10.462, 14.589], [6.071, 4.716, 8.188], [6.152, 13.912, 2.183], [0.825, 9.027, 11.177], [2.483, 7.425, 14.506], [12.334, 9.555, 14.73], [13.997, 13.789, 14.079], [11.344, 11.792, 11.626], [13.274, 10.266, 8.121], [4.087, 8.218, 8.059], [10.897, 0.186, 14.551], [9.425, 4.958, 5.226], [11.253, 0.995, 11.07], [3.281, 2.203, 2.311], [8.67, 2.139, 10.511]]}}, "run_times": ["melt and quench on a learned NEP in LAMMPS, and an anneal on PET-MAD-S 1.6, 6 runs (100 atoms): 972 to 1,108 s each on 4 vCPUs (AMD EPYC, Intel Xeon).", "r²SCAN+rVV10 relaxation in VASP, 6 runs (100 atoms): 653 to 1,612 s each on 16 vCPUs (AMD EPYC, Intel Xeon).", "r²SCAN response to a field in VASP, with no result: 7,914 s on 16 vCPUs (AMD EPYC).", "r²SCAN+rVV10 elastic constants in VASP, 6 runs (100 atoms): 889 to 1,703 s each on 16 vCPUs (AMD EPYC).", "HSE06 levels in VASP, 4 runs (100 atoms): 177 to 363 s each on 16 vCPUs (AMD EPYC, Intel Xeon).", "r²SCAN optical spectrum in VASP, 4 runs (100 atoms): 346 to 1,054 s each on 16 vCPUs (AMD EPYC, Intel Xeon).", "r²SCAN response to a field in VASP, 3 runs (100 atoms): 2,508 to 4,986 s each on 16 vCPUs (AMD EPYC).", "r²SCAN+rVV10 force constants in VASP, 3 runs (100 atoms): 686 to 1,226 s each on 16 vCPUs (AMD EPYC, Intel Xeon)."]}